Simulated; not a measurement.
{"formula": "Ni4Pt5Ag", "space_group": "P4/mmm", "property": "orbital make-up of the electronic states", "method": {"name": "r²SCAN, with Löwdin's projections of the states", "program": "our DFT code", "known_error": "In our tests on 61 crystals, our DFT code and VASP agreed within 0.05 eV on a centre and 1 point on a share nine times in ten, but another choice of orbitals often changes a share by 10 to 60% of itself, and typically moves a centre by 0.1 eV, or by 0.3 for an early metal's d and 0.7 for a metal's p."}, "notes": ["Our DFT code projects the states on free atoms' orbitals, made orthogonal by Löwdin's method, and our own script averages over energy, so counts and shares are approximate.", "A shell's centre is the mean energy of the middle 80% of its filled states, over all its element's atoms, and its marks are the means around their 10% and 90% points. Its count includes its share of the bonds, so a formally empty shell has one too.", "Energies are from the Fermi level, and states are counted down to −12 eV. A shell may have gaps between its marks, so its centre is a mean and needn't be a level. Weight in a distant band can pull a mark far out, and the centre too.", "Densities of states are of both spins, and are converged to about 5%, except beside narrow peaks and in dips. Those at the Fermi level are averaged over about 0.1 eV, so beside a steep edge they take in its tail.", "The rest of the states lies in shells that aren't named, such as most elements' outer s, or in no orbital, as between the atoms. Most metals' empty p shells aren't projected on, so their neighbours' counts and shares take in part of that weight.", "These states are calculated without spin–orbit coupling, which would split Pt 5d.", "The remaining notes are on the crystal's structure and ground state.", "r²SCAN can give a metal moments that are too large, or that the real one lacks, and can choose the wrong order."], "caution": "The crystal's structure or ground state is in some doubt; see the notes after the results.", "structure": {"cell": {"a": 2.73, "c": 18.435}, "sites": [["Ni", "2g", 0, 0, 0.0957], ["Ni", "2g", 0, 0, 0.2884], ["Pt", "1c", 0.5, 0.5, 0], ["Pt", "2h", 0.5, 0.5, 0.1921], ["Pt", "2h", 0.5, 0.5, 0.382], ["Ag", "1b", 0, 0, 0.5]], "relaxed_in": "r²SCAN", "starting_structure": "a calculated one from the Alexandria database"}, "values": {"filled_shells": {"Ni 3d": {"electrons_per_atom": 8.7, "centre_eV": -2.1, "lower_mark_eV": -4.5, "upper_mark_eV": -0.5}, "Pt 5d": {"electrons_per_atom": 9.0, "centre_eV": -3.48, "lower_mark_eV": -5.9, "upper_mark_eV": -1.0}, "Ag 4d": {"electrons_per_atom": 9.8, "centre_eV": -4.51, "lower_mark_eV": -6.1, "upper_mark_eV": -2.5}}, "states_at_the_fermi_level_per_eV_per_atom": 0.85, "mean_states_per_eV_per_atom_in_ranges_from_the_fermi_level": {"−1.5 to 0 eV": 1.54, "−0.3 to 0 eV": 0.98, "0 to 0.3 eV": 0.77, "0 to 1.5 eV": 0.57}, "shares_at_the_fermi_level_percent": {"Ni 3d": 55, "Pt 5d": 31, "Ag 4d": 1, "the rest": 13}, "states_at_the_fermi_level_per_eV_per_atom_of_its_element": {"Ni 3d": 1.18, "Pt 5d": 0.52, "Ag 4d": 0.093}}, "ground_state": {"method": "r²SCAN", "program": "our DFT code", "energy_above_hull_meV_per_atom": 16, "magnetic_order": "ferromagnetic", "kind_of_order_is_decided_in_this_method": false}, "notes_on_the_results": {"notes": ["Within 1.5 eV of the Fermi level the density of states, per eV and atom and averaged over about 0.1 eV, is highest (2.12) at −1.30 eV. Within 1.5 eV of the Fermi level it is lowest (0.22) at the upper end of that range.", "The remaining notes are on the crystal's structure and ground state.", "The magnetic order is undecided, since the lowest states are too close to rank with confidence."]}, "run_times": {"this_property": ["Our DFT code, r²SCAN single point with density of states (10 atoms, 507 k-points, 2,304-point k-mesh for the density of states, spin-polarised): 71 s on 16 vCPUs (Intel Xeon)."]}}